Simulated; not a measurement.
{"step": "CH3C* → CH3* + C*", "face": "tetragonal WSi₂(112)", "about": "Part of a network of reactions for the thermal atomic layer deposition of WSi2 on itself. The slab was cut from the crystal at rev-vdW-DF2's lattice (a = 3.226, c = 7.858 Å), and is 8.4 Å thick, with its lowest 57% of atoms held and Si outermost. In rev-vdW-DF2 it had the lowest surface energy of 19 endings of 9 low-index faces that aren't polar, each in its smallest cell, at chemical potentials midway between those of the film's equilibria with its two neighbouring solids. In rev-vdW-DF2's tests of this slab with Cl, CO and an adatom, a finer k-mesh than the energies' moved an energy of adsorption by up to 0.005 eV (0.3%), a wider cell (where the site was the same) by 0.04 eV (2.4%), and more held layers by 0.09 eV (5.5%), where the percentages are of those energies' mean size. Its outer atoms shift off their symmetric places, in patterns that lie within 0.02 eV a cell of one another. The film is taken to be this form of the crystal, though it may grow in another, or be amorphous.", "method": "Plane-wave PAW DFT in our DFT code. rev-vdW-DF2 made the structures and vibrations, from starts that learned potentials proposed, and r²SCAN+rVV10, optB88-vdW and RPBE are single points on those structures. optB88-vdW is close kin to rev-vdW-DF2, so their agreement shows little, and RPBE has no dispersion, so it binds large fragments too weakly. A star marks what is adsorbed. Each fragment is alone in its cell on a clean face, where a film that grows is crowded and rough. Energies are electronic, with no zero-point energy unless they say so. The slab is W24Si60, with its lowest 48 atoms held, in a cell of 1.24 nm² by 25 Å, with a dipole correction. Its k-mesh is 2×2 shifted for structures and 3×3 for energies, which are extrapolated from a Gaussian smearing of 0.2 eV. Each energy had a search for lower electronic states. rev-vdW-DF2's also tested for a magnet, and the other methods have spin only where it found one. Wavenumbers are with the slab held still, so by the reduced mass the stretch of a bond to one of its atoms is too low, by up to about half where that atom is much the lighter. Reactants and products are each at their lowest found, and apart, from runs that aren't among those timed here. Atoms count as bonded within 1.22 times the sum of their covalent radii plus 0.1 Å, and hollows of different stacking aren't told apart.", "search": "The learned potential PET-MAD began 18 scans and 40 guesses with the bonds half made, and refined the lowest, which it also tried at 24 other places. Another learned potential climbed from 32 copies of the lowest tops. DFT tried 2 of the lowest paths, and a lower one may exist. Moves between sites and conformers are taken to be faster than the step. One calculator jumped between all these structures, which is the likely cause of any warning on its trajectory's energy.", "known_errors": ["Against 15 barriers of small molecules on Ru, Rh, Ir and NiAl, derived from measurements (three are those of functionals that match molecular beams, one of them RPBE), the mean absolute error was 0.41 eV (46% of the mean size) in rev-vdW-DF2, 0.50 (55%) in r²SCAN+rVV10, 0.35 (39%) in optB88-vdW and 0.16 (18%) in RPBE. On average rev-vdW-DF2 put the 7 from the gas 0.56 eV (77%) too low, the 5 splittings on the surface 0.29 eV (31%) too low and the 3 recombinations 0.28 eV (22%) too high. In rev-vdW-DF2, 29 differences between them of over 0.2 eV (0.87 on average) were 58% off, and 86% had the right sign. So rev-vdW-DF2 missed our pass mark (0.2 eV and 25%, with differences under 50% off and 85% right in sign). RPBE met it. Trends between faces are barely tested. No measured case had a halogen, a precursor or a large ligand, or was on Mo or a silicide.", "A random 162 steps were searched again on PET-MAD alone, about three times as hard and from another seed. In rev-vdW-DF2 its top was over 0.1 eV lower (about 14% of a typical barrier) in 24, and that much higher in 11. Only 10 of the lower ones were converged saddles that lead to the products, and those were at most 0.5 eV lower.", "As a test of the program alone, VASP made r²SCAN+rVV10 single points on the same structures for 1099 steps of smaller fragments without spin. Its barriers differed from our DFT code's by a mean 0.004 eV (0.6% of their mean size), and by at most 0.03."], "outcome": "The top is a saddle that was converged on DFT's forces, with a negative curvature along its mode. DFT relaxations from its two sides gave the structures before and after it. Those could stop at 0.05 eV/Å, so either may be a shelf and no true minimum.", "top_above_the_reactants_eV": {"rev-vdW-DF2": 2.31, "r²SCAN+rVV10": 2.45, "optB88-vdW": 2.3, "RPBE": 2.28, "range": "0.17 eV, 7% of their mean size (0.15 eV without RPBE)"}, "reaction_energy_eV": {"rev-vdW-DF2": 0.36, "r²SCAN+rVV10": 0.34, "optB88-vdW": 0.31, "RPBE": 0.28, "range": "0.08 eV, 25% of their mean size (0.05 eV without RPBE)", "signs": "agree"}, "rates": {"about": "By transition-state theory, at kT/h over the highest in free energy of the top and the two sides, with no tunnelling, diffusion or count of equivalent paths. Where two fragments meet, a constant is per site, and is to be multiplied by both coverages. The adsorbate's atoms vibrate harmonically on a rigid slab, with imaginary modes and those under 50 cm⁻¹ raised to that, which understates the entropy of what is loosely bound.", "°C": [200, 300, 400], "forward": {"rev-vdW-DF2_zero_point_change_to_the_top_eV": -0.1, "rev-vdW-DF2_prefactor_over_the_top_at_300_°C_per_s": "1.8e+13", "log10_rate_constant_per_s": {"rev-vdW-DF2": [-10.3, -6.2, -3.2], "r²SCAN+rVV10": [-11.8, -7.4, -4.3], "optB88-vdW": [-10.2, -6.1, -3.1], "RPBE": [-10.1, -5.9, -3.0], "range": [1.7, 1.5, 1.3], "range_without_RPBE": [1.6, 1.3, 1.2]}}, "backward": {"rev-vdW-DF2_zero_point_change_to_the_top_eV": -0.04, "rev-vdW-DF2_prefactor_over_the_top_at_300_°C_per_s": "6.6e+12", "log10_rate_constant_per_s": {"rev-vdW-DF2": [-7.5, -3.9, -1.4], "r²SCAN+rVV10": [-9.3, -5.4, -2.7], "optB88-vdW": [-8.0, -4.3, -1.8], "RPBE": [-8.2, -4.5, -1.9], "range": [1.8, 1.5, 1.3], "range_without_RPBE": [1.8, 1.5, 1.3]}}}, "in_rev-vdW-DF2": {"apart": {"CH3C*": "C to 2 Si and 1 W", "CH3*": "C to 1 Si", "C*": "C to 2 Si and 1 W"}, "along_the_path": {"before": {"eV_against_the_top_on_the_structures_mesh": -2.32, "parting_C1–C2_Å": 1.52, "bonded": "C to 2 Si and 1 W"}, "top": {"eV_against_the_top_on_the_structures_mesh": 0.0, "parting_C1–C2_Å": 2.09, "bonded": "C to 2 Si and 1 W; C to 1 Si"}, "after": {"eV_against_the_top_on_the_structures_mesh": -1.61, "parting_C1–C2_Å": 3.1, "bonded": "C to 2 Si and 1 W; C to 1 Si"}}, "at_the_top": {"bonds_to_the_slab_Å": {"C1–Si(s)": [1.8, 1.88], "C1–W(s)": [2.04], "C2–Si(s)": [2.1]}, "own_bonds_Å": {"C2–H3": 1.1, "C2–H4": 1.1, "C2–H5": 1.1}, "bader_charge_e": -1.94, "bader_charges_e": {"C1": -1.73, "C2": -0.38, "H3": 0.05, "H4": 0.07, "H5": 0.05}, "work_function_eV": {"clean": 4.63, "with_it": 4.25}, "d_band_centre_of_the_bonded_atoms_when_clean_eV": -0.31, "largest_move_of_a_slab_atom_Å": 0.48, "wavenumbers_cm-1": "456i 83 148 334 367 410 677 726 799 1137 1352 1393 2933 3021 3050", "structure_Å": "C1 0.00 0.00 0.35; C2 1.12 0.10 2.11; H3 1.59 1.04 2.45; H4 0.09 0.07 2.48; H5 1.64 -0.80 2.46; W(s) -0.03 -1.39 -1.15; Si(s) -1.01 1.27 -0.44; Si(s) 1.87 0.15 0.14"}}, "doubts": ["Some of these results are doubtful; see the notes after them."], "notes_on_the_results": {"doubts": ["C* moves distant atoms of the slab by up to 0.41 Å, so its energy may include a change of the face itself."]}, "run_times": ["a search for a fragment's poses with the learned potential PET-MAD (89 atoms): 216 s on 16 vCPUs (Intel Xeon).", "a search for a step's saddles with the learned potential PET-MAD (89 atoms): 1,186 s on 16 vCPUs (Intel Xeon).", "rev-vdW-DF2 search for a saddle and its ends in our DFT code, with the learned potential PET-MAD choosing the steps (89 atoms): 499 s on 16 vCPUs (AMD EPYC).", "rev-vdW-DF2 relaxation of a slab in our DFT code (84 atoms): 26 s on 16 vCPUs (AMD EPYC).", "rev-vdW-DF2 single point on a slab in our DFT code, with a search for lower electronic states, 3 runs (84 to 89 atoms): 16 to 555 s each on 16 vCPUs (AMD EPYC, Intel Xeon).", "r²SCAN+rVV10 single point on a slab in our DFT code, with a search for lower electronic states, 2 runs (84 to 89 atoms): 82 to 101 s each on 16 vCPUs (AMD EPYC).", "optB88-vdW single point on a slab in our DFT code, with a search for lower electronic states, 2 runs (84 to 89 atoms): 29 to 63 s each on 16 vCPUs (AMD EPYC, Intel Xeon).", "RPBE single point on a slab in our DFT code, with a search for lower electronic states, 2 runs (84 to 89 atoms): 19 to 109 s each on 16 vCPUs (AMD EPYC, Intel Xeon).", "searches for saddles and their ends with a learned potential, and not DFT (89 atoms): 32 s on one shared H100.", "rev-vdW-DF2 force constants of an adsorbate by finite differences in our DFT code (89 atoms): 516 s on 16 vCPUs (Intel Xeon)."]}